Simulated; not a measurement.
{"formula": "LaY2N3", "space_group": "C2/m", "property": "Bader charges", "method": {"name": "r²SCAN, with Bader's analysis of the density", "program": "our DFT code", "known_error": "In our tests on over 100 crystals, our DFT code's and VASP's mean charges of an element differed by 0.01 e in the median, and by about 0.3 e at most, in perchlorates, where our DFT code's match a calculation with all the electrons."}, "notes": ["A Bader charge is not an oxidation state: in a salt it's usually smaller, and in an alloy it also counts how the atoms share the space.", "Our own script averages the atoms' charges, and gives any maximum of the density on a bond between two like atoms of a non-metal or metalloid to those atoms."], "values": {"mean_charges_e": {"La": 1.78, "Y": 1.98, "N": -1.91}, "mean_basin_volumes_Å3": {"La": 18.8, "Y": 13.5, "N": 16.7}}, "structure": {"cell": {"a": 6.165, "b": 10.684, "c": 6.171, "beta": 109.42}, "sites": [["La", "4g", 0, 0.3328, 0], ["Y", "2a", 0, 0, 0], ["Y", "2d", 0, 0.5, 0.5], ["Y", "4h", 0, 0.1636, 0.5], ["N", "4i", 0.2358, 0, 0.7407], ["N", "8j", 0.2478, 0.161, 0.2603]], "relaxed_in": "r²SCAN", "starting_structure": "a calculated one from the Alexandria database"}, "ground_state": {"method": "r²SCAN", "program": "our DFT code", "energy_above_hull_meV_per_atom": 50, "magnetic_order": "none"}, "notes_on_the_results": {"notes": ["The remaining notes are on the crystal's structure and ground state.", "At its size, the gap in r²SCAN is typically 20 to 40% too narrow, by our tests, and can be under half the real one."]}, "run_times": {"this_property": ["Our DFT code, r²SCAN single point with Bader charges (12 atoms, 6×6×6 k-mesh): 17 s on 4 vCPUs (AMD EPYC)."]}}